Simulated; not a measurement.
{"property": "capture of carriers at a defect's level", "host": "silicon", "formula": "Si", "space_group": "Fd-3m", "defect": "Te on a site of Si next to Te on a site of Si", "symbol": "Te_Si–Te_Si", "level": "(+1/0)", "series": ["Capture at the levels of Te_Si–Te_Si in silicon", "Capture at the (+1/0) level of Te_Si in silicon, alone and with a neighbouring defect"], "method": "Every value is calculated by DFT, and not measured, in our plane-wave PAW DFT code. Each is under its method's name: the screened hybrid HSE06; DD-r²SCAN, which is r²SCAN with a share of 1/ε∞ = 0.089 of unscreened exact exchange; the middle-range hybrid HISS; or plain r²SCAN, whose gap is too narrow. The cell has 216 sites, on r²SCAN's lattice, with a shifted 2×2×2 k-mesh and smooth cutoffs centred on 300 eV (HSE06, DD-r²SCAN, HISS and r²SCAN). Each charge's start came from a search of many sites, shapes and spins in r²SCAN and HSE06, on an earlier build. HSE06 relaxed those starts. To find two states that a downhill path joins, one charge's structure is then given the other charge and relaxed. Each method relaxed both states at those spins, and followed each along the line through the minima, with closed shells kept unpolarised. Lower electronic states were searched for at both minima's structures, and not at the other points. The points take a looser SCF tolerance than the default, which moved a test's energy by under 0.2 meV. Where the carrier leaves its orbital on the defect, the difference of the two curves is extended as a straight line. Levels have Kumagai and Oba's correction (Phys. Rev. B 89, 195205), and count from that method's own band edges. Cross-sections follow Alkauskas, Yan and Van de Walle (Phys. Rev. B 90, 075202), on each method's anharmonic curves. All take HSE06's electron–phonon coupling with the bands within 26 meV of the edge, uncorrected for the cell's charge, and a point charge's Sommerfeld factor at HSE06's harmonic mean mass. That analysis is by our own code. There is no spin–orbit coupling, dispersion term, vibrational entropy or narrowing of the gap by vibrations.", "lab_check": {"result": "This kind missed most of the marks that were set before it was compared with measurements. Only its levels passed. The figures are HSE06's, mostly for Si, Ge and GaN, and no gate oxide or silicon nitride was checked.", "levels": "Passed in HSE06 and DD-r²SCAN, and missed in the other two. 55 of 57 were found, and missed by 0.13 eV on average (10% of the gap), and by up to 0.67. DD-r²SCAN's missed by 0.13, HISS's by 0.18 and r²SCAN's by 0.28. Differences within a host missed by 0.14 eV, which is 90% of their mean size, though those over 0.2 eV had the right sign in 93% of pairs. The only three in oxides (Ga₂O₃ and ZnO) were all about 0.4 eV too shallow (34 to 71% of their depth). HSE06's gaps of GaN and AlN are 8% too narrow, and the other hybrids' 5 to 16% too wide. Oxides' gaps may be further off.", "relaxation_energies": "Missed. 20 were too large by 0.17 eV on average (53% of the measured mean), as an offset and not a factor, and the other hybrids' were larger still. In GaN about 0.07 eV of that comes from how the measured ones are defined. Changes within a host were good to 28%, and those over 0.1 eV had the right sign in 96% of pairs. Ten phonon energies were 37% too low, largely as they leave out the ions beyond the cell.", "light": "Missed. All 16 energies were too low, by 0.45 eV on average (17%; DD-r²SCAN's missed by 12% and HISS's by 11%) and by up to 1.3 in ZnO, though changes over 0.2 eV within a host all had the right sign. Ten widths in GaN were within 11% on average, but their order was unreliable.", "cross_sections": "Missed badly. 30 of 44 got a value. The 16 that release under three times their relaxation energy were off by a median factor of 10, and by up to 10⁵. The other 14 were off by a median factor of about 6,000, and by up to 10¹⁰ or more, nearly all too low, as were all 7 at attractive centres.", "barriers": "Missed. The cross-sections' own had a value for only 11, which missed by 0.02 eV on average, or as much as their size. Of the 16 classical barriers on the curves, 8 were under 0.1 eV, and the rest were 0.12 to 2.3 eV. So a high barrier or a small cross-section here doesn't show that the real capture is slow."}, "known_error": "A random sample, of 69 levels of 25 defects, was repeated in HSE06 in a cell about twice as large, at one k-point. In gaps over 2 eV the levels moved by 0.3% of the gap on average, the relaxation energies by 1.5% of their mean and the barriers by 5% of theirs. In narrower gaps those were 1.3%, 7% and 27%, the last mostly in a few cases. Cross-sections typically moved under twofold, but at worst by over 10⁵ (in Ge). By the later, fuller set of those repeats, about one in nine distances between the minima, and one in seven Huang–Rhys factors, moved by 10% or more. Searching 26 crossings in all coordinates changed their barriers by about 20% of their mean, and lowered 5 by over 0.1 eV. In a small cell, VASP's HSE06 repeated 172 sums of the two relaxation energies to 0.3% of their mean in the wider gaps, and to 0.5% in the narrower. In one more it ended in another electronic state, and was 55% higher. A barrier that rests on an extended curve is rough. Searching 61 defects again, with three times the random moves, found a lower state at 7 of their 183 stable charges (4%).", "definitions": "Q is the mass-weighted distance along the straight line from the higher charge's minimum (x = 0) to the lower's (x = 1). A charge's relaxation energy is its energy at the other's structure above its own minimum. Its phonon energy is from the cell's curvature along Q about that minimum, and its Huang–Rhys factor counts the phonons in its relaxation. A barrier on the curves is the least classical energy at which the two states meet, with the carrier at its band's edge. Tunnelling or a crossing off the line can make a real activation energy far lower, and a repulsive centre's field adds to it. Marcus's is (released − λ)²/4λ, for the mean relaxation energy λ, where the two are within twofold. A capture is inverted if it releases more than the final charge's relaxation energy. Light's energies are vertical ones, between the level and that band's edge. They're given where they lie in the gap and both charges keep the carrier on the defect, and don't show that it glows. A width is at half height, for a Gaussian. It takes one vibration along the line for all those in the cell, and so is narrower than they would give wherever soft and stiff ones both take part. A cross-section is for direct capture by many phonons alone, into one final structure, and is the coefficient over √(3kT/m), with the density-of-states mass. It leaves out capture through excited or hydrogen-like states, other vibrations, Auger capture and light, so a real one can be far larger. The carrier is taken to be in its band, though many oxides trap holes by themselves. A host's atom between the sites, with an empty site beside it, has sometimes just swung aside by about 1 Å, with its bonds whole. A small v is a vacancy.", "notes_with_values_in_HSE06_unless_they_name_another_method": ["Some of these results are doubtful; see the notes after them."], "band_gap_eV": {"HSE06": 1.14, "DD-r²SCAN": 1.15, "HISS": 1.42, "r²SCAN": 0.77}, "level_above_valence_band_eV": {"HSE06": 1.06, "DD-r²SCAN": 1.02, "HISS": 1.34, "r²SCAN": 0.71}, "distance_between_the_minima_u½Å": {"HSE06": 0.84, "DD-r²SCAN": 0.96, "HISS": 0.93, "r²SCAN": 0.85}, "longest_move_of_an_atom_Å": {"HSE06": 0.05, "DD-r²SCAN": 0.06, "HISS": 0.06, "r²SCAN": 0.05}, "states": [{"charge": 1, "net_spin_μB": 1, "structure_in_HSE06": "One Te lies on a 4-fold site of Si, with 3 Si at 2.57 Å. One Te lies 0.95 Å from a 4-fold site of Si, with 6 Si at 2.57 to 3.25 Å. Those two atoms are 3.36 Å apart.", "relaxation_energy_eV": {"HSE06": 0.02, "DD-r²SCAN": 0.02, "HISS": 0.01, "r²SCAN": 0.01}, "phonon_energy_meV": {"HSE06": 13, "DD-r²SCAN": 12, "HISS": 12, "r²SCAN": 12}, "Huang_Rhys_factor": {"HSE06": 1.1, "DD-r²SCAN": 1.3, "HISS": 1.2, "r²SCAN": 1.1}}, {"charge": 0, "net_spin_μB": 0, "structure_in_HSE06": "One Te lies on a 4-fold site of Si, with 3 Si at 2.56 Å. One Te lies 0.89 Å from a 4-fold site of Si, with 6 Si at 2.58 to 3.28 Å. Those two atoms are 3.34 Å apart.", "relaxation_energy_eV": {"HSE06": 0.01, "DD-r²SCAN": 0.01, "HISS": 0.01, "r²SCAN": 0.01}, "phonon_energy_meV": {"HSE06": 13, "DD-r²SCAN": 11, "HISS": 11, "r²SCAN": 11}, "Huang_Rhys_factor": {"HSE06": 1.1, "DD-r²SCAN": 1.3, "HISS": 1.1, "r²SCAN": 1.0}}], "electron_capture": {"reaction": "Te_Si–Te_Si(+1) + e⁻ → Te_Si–Te_Si(0)", "centre": "attractive", "energy_released_eV": {"HSE06": 0.08, "DD-r²SCAN": 0.13, "HISS": 0.08, "r²SCAN": 0.06}, "barrier_rests_on_an_extended_curve_in": "DD-r²SCAN", "barrier_on_the_curves_eV": {"HSE06": 0.13, "DD-r²SCAN": "0.3 to 0.5, by where the extension begins", "HISS": 0.14, "r²SCAN": 0.08}, "Marcus's_barrier_eV": {"HSE06": 0.08, "DD-r²SCAN": 0.23, "HISS": 0.08, "r²SCAN": 0.06}, "emitted_light_eV": {"HSE06": 0.07, "DD-r²SCAN": 0.12, "HISS": 0.07, "r²SCAN": 0.05}, "its_width_at_0_K_eV": {"HSE06": 0.03, "DD-r²SCAN": 0.03, "HISS": 0.03, "r²SCAN": 0.03}, "absorbed_light_that_frees_the_carrier_eV": {"HSE06": 0.1, "DD-r²SCAN": 0.15, "HISS": 0.09, "r²SCAN": 0.08}, "doubts_on_the_cross_section": "In HSE06 the capture releases over three times its relaxation energy, where one vibration gives far too little, and other routes usually take over.", "direct_multiphonon_cross_section_at_300_K_cm²": {"HSE06": 2.4e-14, "HISS": 2.4e-14, "r²SCAN": 6.1e-14}, "its_range_among_the_hybrids_in_decades": 0.0, "in_HSE06": {"coupling_eV_per_u½Å": 0.02, "coupling_taken_at": "Te_Si–Te_Si(0)", "Sommerfeld_factor_at_300_K": 7.4, "coefficient_at_300_K_cm³_per_s": 5.1e-07, "cross_section_cm²": {"150 K": 1.2e-14, "450 K": 3.6e-14}, "its_activation_energy_near_300_K_eV": 0.03}}, "hole_capture": {"reaction": "Te_Si–Te_Si(0) + h⁺ → Te_Si–Te_Si(+1)", "centre": "neutral", "energy_released_eV": {"HSE06": 1.06, "DD-r²SCAN": 1.02, "HISS": 1.34, "r²SCAN": 0.71}, "barrier_rests_on_an_extended_curve_in": "HSE06, DD-r²SCAN, HISS and r²SCAN", "barrier_on_the_curves_eV": {"HSE06": "over 2.5", "DD-r²SCAN": "over 2.5", "HISS": "over 2.5", "r²SCAN": "over 2.5"}, "Marcus's_barrier_eV": {"HSE06": "over 2.5", "DD-r²SCAN": "over 2.5", "HISS": "over 2.5", "r²SCAN": "over 2.5"}, "emitted_light_eV": {"HSE06": 1.04, "DD-r²SCAN": 1.0, "HISS": 1.32, "r²SCAN": 0.7}, "its_width_at_0_K_eV": {"HSE06": 0.03, "DD-r²SCAN": 0.03, "HISS": 0.03, "r²SCAN": 0.03}, "absorbed_light_that_frees_the_carrier_eV": {"HSE06": 1.07, "DD-r²SCAN": 1.03, "HISS": 1.35, "r²SCAN": 0.72}, "doubts_on_the_cross_section": "In HSE06 the capture releases over three times its relaxation energy, where one vibration gives far too little, and other routes usually take over.", "direct_multiphonon_cross_section_at_300_K_cm²": {"HSE06": "under 1e-24", "DD-r²SCAN": "under 1e-24", "HISS": "under 1e-24", "r²SCAN": "under 1e-24"}, "in_HSE06": {"coupling_eV_per_u½Å": 0.003, "coupling_taken_at": "Te_Si–Te_Si(+1)", "Sommerfeld_factor_at_300_K": 1.0}}, "agreement_between_methods": {"the_level_lies": {"in the gap's upper half": "HSE06, DD-r²SCAN, HISS and r²SCAN"}, "the_lower_barrier_on_the_curves_is": {"the electron's": "HSE06, HISS and r²SCAN"}, "the_electron's_capture_is": {"inverted": "HSE06, DD-r²SCAN, HISS and r²SCAN"}, "the_hole's_capture_is": {"inverted": "HSE06, DD-r²SCAN, HISS and r²SCAN"}, "range_of_λ_among_the_hybrids_as_percent_of_its_mean": 11}, "atoms_in_HSE06": {"orbital_that_takes_the_carrier": "By Löwdin's projections at x = 0.5 and one k-point, which can make like atoms differ, it has 8% on Si5 (mostly p), 8% on Si4 (mostly p), 7% on Si6 (mostly p) and 6% on Te2 (mostly s), and 26% on the half of the atoms that is furthest from the defect.", "bonds_and_near_distances_that_change_most_Å_from_+1_to_0": ["Si6–Te2 2.569 → 2.585", "Si4–Te2 2.569 → 2.585", "Si5–Te2 2.569 → 2.585", "Si9–Si4 2.339 → 2.331", "Si7–Si5 2.339 → 2.331", "Si6–Si8 2.339 → 2.331"], "columns": "atom | place at x = 0, in Å from the defect's middle | move to x = 1, in Å | moments at x = 0 and 1, in μB", "nearest_atoms": ["Te1 | -0.97 0.97 0.97 | -0.02 0.02 0.02 | 0.02 0.00", "Te2 | 0.97 -0.97 -0.97 | -0.03 0.03 0.03 | 0.04 0.00", "Si1 | -2.45 -0.51 2.45 | 0.00 -0.01 0.00 | 0.01 0.00", "Si2 | -2.45 2.45 -0.51 | 0.00 0.00 -0.01 | 0.01 0.00", "Si3 | 0.51 2.45 2.45 | 0.01 0.00 0.00 | 0.01 0.00", "Si4 | -1.15 -2.00 -2.00 | -0.01 -0.01 -0.01 | 0.07 0.00", "Si5 | 2.00 1.15 -2.00 | 0.01 0.01 -0.01 | 0.08 0.00", "Si6 | 2.00 -2.00 1.15 | 0.01 -0.01 0.01 | 0.08 0.00", "Si7 | 3.23 -0.41 -3.23 | 0.00 0.00 0.00 | 0.01 0.00", "Si8 | 3.23 -3.23 -0.41 | 0.00 0.00 0.00 | 0.01 0.00", "Si9 | 0.41 -3.23 -3.23 | 0.00 0.00 0.00 | 0.01 0.00"]}, "curves_in_HSE06": {"columns": "x | Q in u½Å | the cell's energy in eV above its own minimum, of Te_Si–Te_Si(+1) | of Te_Si–Te_Si(0). Brackets mark a point that the curve leaves out, as one charge's electrons are changing their state there or before it, and a dash one that wasn't obtained.", "points": ["-13.40 | -11.29 | 2.612 | –", "-9.95 | -8.39 | 1.415 | –", "-6.33 | -5.34 | 0.590 | (0.707)", "-3.05 | -2.57 | 0.139 | 0.223", "0.00 | 0.00 | 0.000 | 0.014", "0.25 | 0.21 | 0.001 | 0.008", "0.50 | 0.42 | 0.004 | 0.003", "0.75 | 0.63 | 0.008 | 0.001", "1.00 | 0.84 | 0.015 | 0.000", "4.17 | 3.52 | 0.257 | 0.140", "7.56 | 6.37 | (0.812) | 0.600", "11.02 | 9.29 | (1.645) | 1.395", "14.72 | 12.41 | – | 2.594"]}, "host_crystal": {"primitive_cell_Å": ["0.0000 2.7221 -2.7221", "-2.7221 -2.7221 0.0000", "0.0000 2.7221 2.7221"], "supercell_matrix": [[-3, -6, -3], [-3, 0, 3], [-3, 0, -3]], "nearest_image_Å": 16.3, "means_over_directions_in_HSE06": {"optical_permittivity": 11.22, "static_permittivity": 11.2}, "masses_of_one_band_and_valley_in_HSE06": {"electron": {"density_of_states": 0.32, "harmonic_mean": 0.26}, "hole": {"density_of_states": 0.57, "harmonic_mean": 0.22}}}, "notes_on_the_results": {"notes_with_values_in_HSE06_unless_they_name_another_method": ["In HSE06, DD-r²SCAN, HISS and r²SCAN the carrier's orbital reaches across much of the cell, so its values may depend on the cell's size."]}, "run_times": ["HSE06 relaxation and search for lower electronic states in our DFT code, 3 runs (216 atoms): 32 to 53 s each on one H100.", "HSE06 in our DFT code: both charges' relaxations, the points of both curves, and the searches for lower electronic states (216 atoms): 350 s on one H100.", "HSE06 relaxation of the perfect supercell, and band edges in the primitive cell, in our DFT code (216 atoms): 23 s on one H200.", "HSE06 electron–phonon couplings with the band edges in our DFT code (216 atoms): 251 s on one H100.", "DD-r²SCAN in our DFT code: both charges' relaxations, the points of both curves, and the searches for lower electronic states (216 atoms): 385 s on one H100.", "DD-r²SCAN relaxation of the perfect supercell, and band edges in the primitive cell, in our DFT code (216 atoms): 19 s on one H200.", "HISS in our DFT code: both charges' relaxations, the points of both curves, and the searches for lower electronic states (216 atoms): 368 s on one H100.", "HISS relaxation of the perfect supercell, and band edges in the primitive cell, in our DFT code (216 atoms): 29 s on one H100.", "r²SCAN in our DFT code: both charges' relaxations, the points of both curves, and the searches for lower electronic states (216 atoms): 2,213 s on 32 vCPUs (AMD EPYC 9755).", "r²SCAN relaxation of the perfect supercell, and band edges in the primitive cell, in our DFT code (216 atoms): 36 s on 32 vCPUs (AMD EPYC)."]}